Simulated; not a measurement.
{"formula": "Sc5CoGa4", "space_group": "P4/mmm", "property": "magnetic ground state among collinear orders", "method": {"name": "r²SCAN", "program": "dft", "known_error": "On metals of V to Ni other than oxides and halides in our tests, it told rightly whether a magnet has a net moment or is an antiferromagnet in 82 of 96, made strong magnets' net moments 14% too large on average, and gave moments to 13 of 22 that have no magnetic order. Its competing phases and elements may have used any of our builds. Put on one zero, their energies agreed within 0.13 meV per atom in nine of ten, but about one magnetic run in fifty ended in another state."}, "notes": ["The moments are spins alone, and a site's is that within a sphere whose radius is about 0.4 of its atom's shortest bond.", "A label such as Sc2 counts that element's sites, in the structure's order.", "The polarisation is averaged over about 0.1 eV.", "Moments that are too large can reverse the polarisation's sign, as they do in iron.", "r²SCAN puts the magnetic metals Cr, Fe and Co too low in energy beside many of their compounds, so one that has been made can seem unstable, most of all where that element is among its competing phases.", "In our tests r²SCAN made most magnetic metals' net moments too large, a few by over half. A weak moment can be several times too large, and even a large one may not be real."], "caution": "Some of these results are doubtful; see the notes after them.", "structure": {"cell": {"a": 3.251, "c": 17.086}, "sites": [["Sc", "1a", 0, 0, 0], ["Sc", "2g", 0, 0, 0.2076], ["Sc", "2g", 0, 0, 0.4116], ["Co", "1d", 0.5, 0.5, 0.5], ["Ga", "2h", 0.5, 0.5, 0.104], ["Ga", "2h", 0.5, 0.5, 0.3109]], "relaxed_in": "r²SCAN", "starting_structure": "a calculated one from the Alexandria database"}, "values": {"magnetic_order": "ferromagnetic", "kind_of_order_is_decided_in_this_method": false, "net_moment_μB_per_formula_unit": 0.72, "magnetisation_T": 0.047, "site_moments_μB": {"Sc2": -0.05, "Sc3": -0.15, "Co": 1.49}, "spin_polarisation_at_fermi_level_percent": 23, "list_of_orders": [{"order": "parallel spins", "energy_meV_per_magnetic_atom": 0}, {"order": "spins opposed in none of the Co–Co pairs at 3.25 Å, none at 4.60 Å and all at 17.09 Å", "energy_meV_per_magnetic_atom": 1.6}, {"order": "spins opposed in 1/4 of the Co–Co pairs at 3.25 Å, half at 4.60 Å and none at 17.09 Å", "energy_meV_per_magnetic_atom": 79}, {"order": "spins opposed in half of the Co–Co pairs at 3.25 Å, all at 4.60 Å and all at 17.09 Å", "energy_meV_per_magnetic_atom": 118}, {"order": "spins opposed in all of the Co–Co pairs at 3.25 Å, none at 4.60 Å and none at 17.09 Å", "energy_meV_per_magnetic_atom": 181}]}, "ground_state": {"method": "r²SCAN", "program": "dft", "energy_above_hull_meV_per_atom": 26}, "notes_on_the_results": {"notes": ["By their coarse meshes of k-points, the list's energies can be several meV off.", "The magnetic order is undecided, since the lowest states are too close to rank with confidence. One of them has opposed spins and no net moment, and the values are for another.", "This is the lowest state found from nine collinear starts. The list's distances and energies, per Co, are from rougher runs with fewer k-points, on the structure relaxed from parallel spins. With the full k-points, and relaxed only where that promised a gain, the best other state lies 2.4 meV per Co higher. The list leaves out further states, from +121 up."]}}